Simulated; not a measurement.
{"formula": "LaGd(PO4)2", "space_group": "I-4m2", "property": "refractive index and optical absorption", "method": {"name": "r²SCAN by independent particles, moved to HSE06's gap, without excitons, local fields, phonons or spin–orbit coupling", "program": "dft", "known_error": "We have no test on magnets, and in our tests on 54 other crystals with direct gaps over 1.2 eV, it missed the refractive index measured below the gap by 3% on average."}, "notes": ["In a magnet one shift for all transitions is crude, and those within an ion's own shell, which colour many such crystals, are missing. r²SCAN misplaces the f levels of La and Gd, so the transitions from or to them are unreliable.", "The onsets share the error of HSE06's gap. In our tests on 19 crystals other than halides to which it gave over 6 eV, HSE06 missed the measured gap, mostly an edge of absorption, by 0.65 eV on average, and was usually too narrow.", "The remaining notes are on the crystal's structure and ground state.", "The gap in r²SCAN is typically 20 to 30% too narrow, by our tests.", "r²SCAN can choose the wrong magnetic order, or give one to a crystal that really has none."], "caution": "The crystal's structure or ground state is in some doubt; see the notes after the results.", "values": {"refractive_index_at_long_wavelengths": 1.69, "electronic_permittivity": 2.86, "refractive_index_at_589_nm": 1.7, "refractive_index_at_589_nm_by_polarisation": {"across c": 1.68, "along c": 1.75}, "birefringence_at_long_wavelengths": 0.068, "birefringence_at_589_nm": 0.07, "abbe_number": 85, "onset_of_direct_absorption_at_1_per_μm_eV": 7.43, "onset_above_band_gap_eV": 0.14, "onset_of_direct_absorption_at_10_per_μm_eV": 8.96, "direct_absorption_at_589_nm_per_μm": 0, "efficiency_of_an_ideal_solar_cell_0.5_μm_thick_by_direct_absorption_percent": 0.0}, "structure": {"cell": {"a": 7.117, "c": 6.211}, "sites": [["La", "2a", 0, 0, 0], ["Gd", "2c", 0, 0.5, 0.25], ["P", "2b", 0, 0, 0.5], ["P", "2d", 0, 0.5, 0.75], ["O", "8i", 0.1737, 0, 0.6498], ["O", "8i", 0.3317, 0, 0.0938]], "relaxed_in": "r²SCAN", "starting_structure": "a guess, made by putting other elements into another crystal's structure, and relaxing or resizing it with learned potentials"}, "ground_state": {"method": "r²SCAN", "program": "dft", "energy_above_hull_meV_per_atom": 35, "magnetic_order": "ferromagnetic", "kind_of_order_is_decided_in_this_method": false}, "notes_on_the_results": {"notes": ["Every transition is moved up by 2.75 eV, which makes the least direct gap 7.40 eV, as in HSE06. The band gap in HSE06 is 7.29 eV, and without phonons nothing is absorbed between the two.", "The transition across r²SCAN's least direct gap, at Γ, is weak: its Kane energy 2|p|²/m is 0.05 eV, as a mean over polarisations (0.08 across c and 0.00 along c). That is summed over the 5 transitions within about 0.03 eV of the lowest. The first transition at that point whose mean Kane energy is 1 eV or more lies 1.99 eV higher.", "The polarisations' onsets lie close together: their spread, from where one reaches 1 per μm to where all do, is 0.01 eV.", "Up to 14 eV, the mean ε₂, smoothed by 0.1 eV, has peaks of 0.31 at 7.7 eV, 1.6 at 9.4 eV, 3.9 at 11.8 eV and 4.1 at 12.6 eV.", "The remaining notes are on the crystal's structure and ground state.", "The magnetic order is undecided, since the lowest states are too close to rank with confidence."]}, "run_times": {"this_property": ["HSE06 single point with band energies (12 atoms, 32 k-points, bands at 4 k-points, spin-polarised): 14 s on 16 vCPUs (AMD EPYC).", "r²SCAN single point with independent-particle optics (12 atoms, 256 k-points, 106 bands, k·p interpolation between the k-points, spin-polarised): 3.1 min on 4 vCPUs (Intel Xeon).", "r²SCAN single point with independent-particle optics (12 atoms, 256 k-points, 1 k-point for the optics, 47 empty bands, spin-polarised): 2.6 min on 4 vCPUs (Intel Xeon).", "Together these used 26 vCPU-minutes."]}}